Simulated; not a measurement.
{"formula": "ZnIn2SnSb4", "space_group": "I-42m", "property": "second-order optical susceptibility", "method": {"name": "r²SCAN perturbation theory to third order, for the electrons at low frequency with the ions held, on the structure from r²SCAN+rVV10", "program": "The DFT code, with our own scripts for the figures over directions", "known_error": "The error of these figures isn't known, since our tests against measurement counted no such run."}, "notes": ["The response has local fields but no excitons, and keeps r²SCAN's own gap, which is about 0.1 eV on its k-mesh, though a mesh can miss the band edges.", "A direction in square brackets is a lattice vector's.", "The remaining notes are on the crystal's structure and ground state.", "With spin–orbit coupling a gap in r²SCAN+rVV10 is usually too narrow, so it needn't be nearer the real one than the gap without."], "caution": "Some of these results are doubtful; see the notes after them.", "structure": {"cell": {"a": 6.397, "c": 12.845}, "sites": [["Zn", "2a", 0, 0, 0], ["In", "4d", 0, 0.5, 0.25], ["Sn", "2b", 0, 0, 0.5], ["Sb", "8i", 0.2374, 0.2374, 0.1201]], "relaxed_in": "r²SCAN+rVV10", "starting_structure": "a calculated one, made by putting other elements into a structure from the Materials Project or the Crystallography Open Database and relaxing it with the learned potential PET-OMat"}, "values": {"powder_d_pm_per_V": null, "largest_d_with_pump_and_harmonic_polarised_alike_pm_per_V": null}, "ground_state": {"method": "r²SCAN+rVV10", "program": "dft", "energy_above_hull_meV_per_atom": 5, "magnetic_order": "none"}, "notes_on_the_results": {"notes": ["This run failed a check, so its figures are only in these notes, as calculated, and aren't given as values. In r²SCAN+rVV10 the gap is only 0.11 eV, which is too small for us to rely on a response of third order. In r²SCAN+rVV10 the least direct gap is only 0.11 eV, which is too small for us to rely on a response of third order.", "d = χ⁽²⁾/2 in pm/V, with x, y and z along a, b and c: d₁₄ = +1069, and symmetry gives the rest.", "Kurtz and Perry's root mean square over orientations, as for a powder, is 903 pm/V. With the pump and its harmonic polarised alike, d reaches 1234 pm/V, along [221].", "The electrons' refractive index at low frequency is 4.260 for light polarised across c and 4.141 along it. Miller's ratio, the powder's d over the cube of the mean susceptibility of 16.8, is 0.190 pm/V.", "The k-points, the basis and the real-space grids leave an error of up to about 27% of the largest entry of χ⁽²⁾. That is the program's own bound, whose part from the k-points was 2 to 25 times the true error in our tests.", "Spin–orbit coupling, which this response leaves out, closes the crystal's calculated gap, and if it closes the real one these values don't hold.", "The remaining notes are on the crystal's structure and ground state.", "In r²SCAN+rVV10, a gap as narrow as this crystal's is often half the real one, or less."]}, "run_times": {"this_property": ["r²SCAN DFPT Raman tensors and χ⁽²⁾ with their ground state, 2 runs (8 atoms, 1,200-point k-mesh for the field's response in a reduced basis): 62 min (4×4×4 k-mesh) and 73 min (5×5×5 k-mesh) on 16 vCPUs (AMD EPYC)."]}}